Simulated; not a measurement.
{"formula": "CsLuS2", "space_group": "R-3m", "property": "orbital make-up of the electronic states", "method": {"name": "r²SCAN+rVV10, with Löwdin's projections of the states", "program": "our DFT code", "known_error": "In our tests on 61 crystals, our DFT code and VASP agreed within 0.05 eV on a centre and 1 point on a share nine times in ten, but another choice of orbitals often changes a share by 10 to 60% of itself, and typically moves a centre by 0.1 eV, or by 0.3 for an early metal's d and 0.7 for a metal's p."}, "notes": ["Our DFT code projects the states on free atoms' orbitals, made orthogonal by Löwdin's method, and our own script averages over energy, so counts and shares are approximate.", "A shell's centre is the mean energy of the middle 80% of its filled states, over all its element's atoms, and its marks are the means around their 10% and 90% points. Its count includes its share of the bonds, so a formally empty shell has one too.", "Energies are from the valence-band top, and states are counted down to −12 eV, or −17 for Cs 5p, Lu 5d and S 3p. A shell may have gaps between its marks, so its centre is a mean and needn't be a level. Weight in a distant band can pull a mark far out, and the centre too.", "The shares of the highest filled and the lowest empty state are means over any states that are degenerate with them. Those within 0.3 eV can differ, since a flatter band nearby can outweigh that state.", "The empty d shell of Cs isn't projected on, so the other atoms' shares take in part of that weight.", "The d shell of Lu is wide enough to take in part of the neighbours' states, so its weight in the filled states can be too high.", "r²SCAN puts Lu's filled 4f levels too high, so their centre is too shallow.", "These states are calculated without spin–orbit coupling, which would split Cs 5p and Lu 4f.", "The remaining notes are on the crystal's structure and ground state.", "The gap in r²SCAN+rVV10 is typically 20 to 30% too narrow, by our tests."], "caution": "Some of these results are doubtful; see the notes after them.", "structure": {"cell": {"a": 3.97, "c": 23.994}, "sites": [["Cs", "3a", 0, 0, 0], ["Lu", "3b", 0, 0, 0.5], ["S", "6c", 0, 0, 0.2267]], "relaxed_in": "r²SCAN+rVV10", "starting_structure": "a calculated one from the Materials Project"}, "values": {"filled_shells": {"Cs 5p": {"electrons_per_atom": 5.9, "centre_eV": -8.25, "lower_mark_eV": -9.0, "upper_mark_eV": -7.8}, "Lu 5d": {"electrons_per_atom": 1.8, "centre_eV": null, "lower_mark_eV": null, "upper_mark_eV": -1.2}, "Lu 4f": {"electrons_per_atom": 14.0, "centre_eV": -3.57, "lower_mark_eV": -3.6, "upper_mark_eV": -3.5}, "S 3p": {"electrons_per_atom": 4.9, "centre_eV": -1.62, "lower_mark_eV": -3.0, "upper_mark_eV": -0.5}}, "shares_within_0.3_eV_of_the_valence_band_top_percent": {"S 3p": 92, "Lu 4f": 2, "Lu 5d": 2, "the rest": 4}, "shares_within_0.3_eV_of_the_conduction_band_bottom_percent": {"Lu 5d": 52, "S 3p": 5, "the rest": 43}, "shares_of_the_highest_filled_state_percent": {"S 3p": 96, "Lu 4f": 2, "the rest": 1}, "shares_of_the_lowest_empty_state_percent": {"Lu 5d": 52, "S 3p": 4, "the rest": 44}}, "ground_state": {"method": "r²SCAN+rVV10", "program": "our DFT code", "energy_above_hull_meV_per_atom": 0, "magnetic_order": "none"}, "notes_on_the_results": {"notes": ["Part of Lu 5d lies far down, among the s bands, which pull its lower mark down to −11.4 eV, and can pull its centre too, which comes out at −3.42 eV, so neither is given as a value.", "The highest energy at which Cs 5p holds most of the states is −7.66 eV, and the next band begins 4.00 eV above that.", "The rest of the states lies in shells that aren't named, such as most elements' outer s, or in no orbital, as between the atoms. At the conduction-band bottom it is so large that the named shells are a poor description. Most metals' empty p shells aren't projected on, so their neighbours' counts and shares take in part of that weight."]}, "run_times": {"this_property": ["Our DFT code, r²SCAN+rVV10 single point with density of states (4 atoms, 8×8×8 k-mesh, 16×16×16 k-mesh for the density of states): 9 s on 16 vCPUs (AMD EPYC)."]}}